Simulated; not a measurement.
{"formula": "Ho2Pd2Pb", "space_group": "P4/mbm", "property": "plasma frequency and Fermi velocity", "method": {"name": "r²SCAN", "program": "Our DFT code and BoltzTraP2 26.3.1", "known_error": "In our tests on 28 metals, its plasma frequencies missed the measured ones by 13% in the median and were mostly too high, most of all in the magnets Fe and FeSn, at 1.7 and 2.6 times the measured."}, "notes": ["BoltzTraP2 interpolated the bands from 637 irreducible k-points. The sums over the Fermi surface are at 300 K, without spin–orbit coupling. The plasma frequency is Drude's, unscreened. All electrons are taken to have one mean free path λ, which isn't calculated. Correlations that make electrons heavier are left out.", "The remaining notes are on the crystal's structure and ground state.", "Ho is calculated as trivalent, with its 4f electrons held in the core, so their moment and levels are left out. Its PAW file is pslibrary's, regenerated with an added f projector that was set by agreement with VASP.", "The ground state's values with spin–orbit coupling are our DFT code's without it, plus the changes that VASP finds in r²SCAN, since our DFT code can't add it with our PAW files that hold 4f electrons in the core."], "caution": "The crystal's structure or ground state is in some doubt; see the notes after the results.", "structure": {"cell": {"a": 7.81, "c": 3.59}, "sites": [["Ho", "4g", 0.172, 0.672, 0], ["Pd", "4h", 0.3747, 0.8747, 0.5], ["Pb", "2b", 0, 0, 0.5]], "relaxed_in": "r²SCAN", "starting_structure": "a measured one from the Crystallography Open Database"}, "values": {"plasma_frequency_eV": 4.38, "rms_fermi_velocity_1e5_m_per_s": 5.75, "resistivity_times_mean_free_path_1e-16_ohm_m2": 16.1, "lowest_plasma_frequency_eV": 3.74, "highest_plasma_frequency_eV": 5.44, "resistivity_times_mean_free_path_along_best_axis_1e-16_ohm_m2": 12.2, "resistivity_times_mean_free_path_along_worst_axis_1e-16_ohm_m2": 19.0}, "ground_state": {"method": "r²SCAN", "program": "our DFT code", "energy_above_hull_meV_per_atom": 0, "magnetic_order_without_4f_moments": "none"}, "notes_on_the_results": {"notes": ["The plasma frequency is 3.74 eV in the ab plane and 5.44 along c, with a root mean square of 4.38. On their own k-mesh, these sums have 0.49 states per eV and atom at the Fermi level.", "The resistivity times λ is 19.0 × 10⁻¹⁶ Ω m² in the ab plane and 12.2 along c, with a harmonic mean of 16.1.", "The remaining notes are on the crystal's structure and ground state.", "Learned potentials relaxed some other structures of this formula and put them higher, and DFT didn't calculate them, so one may still be lower."]}, "run_times": {"this_property": ["Our DFT code, r²SCAN single point with band energies (10 atoms, 275 k-points, bands at 48 k-points): 19 s on 4 vCPUs (AMD EPYC).", "Our DFT code, r²SCAN single point with band energies, 6 runs (10 atoms, 275 k-points): from 14 s (bands at 110 k-points) to 22 s (bands at 637 k-points) on 16 vCPUs (AMD EPYC), summing to 94 s.", "BoltzTraP2, band interpolation and Boltzmann transport, 4 runs (10 atoms, 9 bands): from 5 s (48 irreducible k-points) to 9 s (637 irreducible k-points) on 4 vCPUs, summing to 27 s.", "Together these used 28 vCPU-minutes."]}}